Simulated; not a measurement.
{"formula": "Bi2Mo3O12", "space_group": "P2_1/c", "property": "the electronic and static permittivities, Born charges and optical vibrations at Γ", "method": {"name": "the dielectric response, starting from the crystal as relaxed in LDA", "program": "our DFT code", "run_in": "LDA", "as_run": ["Our DFT code calculated the response to a field and the vibrations at Γ by perturbation theory in LDA, for the relaxed crystal. The k-mesh may be coarse for the vibrations. It wasn't refined further, since a small error in their forces would change the static permittivity by under 4%."], "by_quantity": ["birefringence: LDA, of the electrons alone, at long wavelengths; in size", "refractive index: LDA, of the electrons alone, at long wavelengths"], "in_general": "Perturbation theory gives the electronic permittivity and, except in most magnets, the Born charges. Where it can't take the ground state's functional, another stands in. Harmonic vibrations give the ions' part. Against measurements, r²SCAN's electronic permittivity was typically 5% off (HSE06's 2%), at worst 31% high or 66% low, and the top frequency 3%. Across 120 crystals, r²SCAN's static permittivity was typically 4% off below 20, and 21% above. Our DFT code gives the electrons' response and force constants. A repeat uses VASP. Our own scripts take slopes where runs give only forces or Berry phases, impose symmetry and sum rules, find the modes, and apply Gonze and Lee's formulas."}, "notes": ["Our DFT code calculated the response to a field and the vibrations at Γ by perturbation theory in LDA, for the relaxed crystal. The k-mesh may be coarse for the vibrations. It wasn't refined further, since a small error in their forces would change the static permittivity by under 4%."], "structure": {"cell": {"a": 7.618, "b": 11.126, "c": 11.775, "beta": 115.5}, "sites": [["Bi", "4e", 0.0927, 0.1275, 0.4253], ["Bi", "4e", 0.2691, 0.6296, 0.765], ["Mo", "4e", 0.0454, 0.612, 0.4185], ["Mo", "4e", 0.255, 0.1303, 0.7996], ["Mo", "4e", 0.4221, 0.6549, 0.1049], ["O", "4e", 0.0381, 0.2089, 0.7949], ["O", "4e", 0.0651, 0.0519, 0.2427], ["O", "4e", 0.1301, 0.2124, 0.0825], ["O", "4e", 0.131, 0.5482, 0.5799], ["O", "4e", 0.1503, 0.0544, 0.6543], ["O", "4e", 0.2233, 0.6953, 0.1497], ["O", "4e", 0.2392, 0.7081, 0.4402], ["O", "4e", 0.2953, 0.5571, 0.9755], ["O", "4e", 0.2917, 0.0233, 0.9115], ["O", "4e", 0.3729, 0.2132, 0.4289], ["O", "4e", 0.4514, 0.0519, 0.2799], ["O", "4e", 0.4878, 0.1804, 0.7988]], "relaxed_in": "LDA", "starting_structure": "a calculated one from the Materials Project"}, "values": {"electronic_permittivity": 6.04, "static_permittivity": 26.4, "refractive_index": 2.457, "birefringence": 0.148, "lowest_optical_vibration_at_Γ_in_cm⁻¹": 45, "highest_vibration_at_Γ_without_the_longitudinal_shift_in_cm⁻¹": 959, "highest_vibration_at_Γ_with_the_longitudinal_shift_in_cm⁻¹": 959}, "notes_on_the_results": {"notes": ["Electronic permittivity ε∞, with the ions held: 5.76 along b, and from 5.87 to 6.49 in the plane of a and c, with a mean of 6.04. Well below the gap and above the vibrations, the mean gives a refractive index of 2.457, and the birefringence is 0.148.", "Born charges in e, as means over directions, with their range over an element's sites: Bi +5.44 to +5.71, Mo +5.37 to +6.43, O −2.92 to −1.45.", "Static permittivity, with the ions free and the cell held: 23.3 along b, and from 21.5 to 34.5 in the plane of a and c, with a mean of 26.4. Of the 20.4 that the ions add to the mean, 3.64 comes from the vibration at 102 cm⁻¹ (kinetic energy 40% Bi, 30% O and 30% Mo). The lowest vibration that adds 0.1 or more is at 45 cm⁻¹ (61% Bi, 22% Mo and 17% O), and adds 0.22. The polar vibrations' mean frequency, weighted by what each adds and taken over inverse squares, is 117 cm⁻¹.", "Optical vibrations at Γ, without the longitudinal shift, run from 45 to 959 cm⁻¹, and number 201. The lowest one's kinetic energy is 68% Bi, 20% Mo and 13% O, and the highest one's 88% O and 12% Mo. With the field that a long polar wave brings, the polar vibrations reach 958 cm⁻¹ at most, so the highest frequency is still the 959 of one that isn't polar."]}, "run_times": {"this_calculation": ["Our DFT code, LDA DFPT Γ-point phonons, permittivity and Born charges with their ground state (68 atoms, 20 k-points, further k-points of its own for the field's response): 9.2 min on 16 vCPUs (AMD EPYC)."]}}